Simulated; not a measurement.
{"formula": "SrInGa3", "space_group": "Cmcm", "property": "electric field gradients and quadrupole couplings", "method": {"name": "r²SCAN", "program": "dft", "known_error": "In our tests on 74 crystals, 83 quadrupole couplings of various elements lay typically 10% from the measured ones, and within 25% four times in five, though small ones can be far off."}, "notes": ["The gradients are for atoms at rest. Vzz is the tensor's principal value of largest size. A coupling is the size of eQVzz/h, for the isotope's tabulated quadrupole moment Q (Stone, IAEA, INDC(NDS)-0833, 2021). A site's number counts its element's sites in the structure's order.", "Spin–orbit coupling is left out, which can move the gradients at and beside In. In our tests it moved some heavy elements' by next to nothing, and Bi's in Bi₂Se₃ by over half."], "caution": "Some of these results are doubtful; see the notes after them.", "values": {"sites": {"Sr": {"Vzz_1e21_V_per_m2": 0.46, "asymmetry": 0.62, "isotope": "87Sr", "quadrupole_coupling_size_MHz": 3.36, "highest_NQR_line_MHz": 0.541}, "In": {"Vzz_1e21_V_per_m2": -14.9, "asymmetry": 0.28, "isotope": "115In", "quadrupole_coupling_size_MHz": 278, "highest_NQR_line_MHz": 46.1}, "Ga1": {"Vzz_1e21_V_per_m2": 3.14, "asymmetry": 0.26, "Vzz_axis": "along a", "isotope": "69Ga", "quadrupole_coupling_size_MHz": 13.0, "highest_NQR_line_MHz": 6.57}, "Ga2": {"Vzz_1e21_V_per_m2": -2.96, "asymmetry": 0.5, "Vzz_axis": "along c", "isotope": "69Ga", "quadrupole_coupling_size_MHz": 12.3, "highest_NQR_line_MHz": 6.38}, "Ga3": {"Vzz_1e21_V_per_m2": 7.11, "asymmetry": 0.79, "Vzz_axis": "along a", "isotope": "69Ga", "quadrupole_coupling_size_MHz": 29.4, "highest_NQR_line_MHz": 16.2}}}, "structure": {"cell": {"a": 4.591, "b": 23.852, "c": 4.333}, "sites": [["Sr", "4c", 0, 0.0783, 0.25], ["In", "4c", 0, 0.799, 0.25], ["Ga", "4c", 0, 0.3702, 0.25], ["Ga", "4c", 0, 0.4754, 0.25], ["Ga", "4c", 0, 0.6875, 0.25]], "relaxed_in": "r²SCAN", "starting_structure": "a calculated one from the Alexandria database"}, "ground_state": {"method": "r²SCAN", "program": "dft", "energy_above_hull_meV_per_atom": 52, "magnetic_order": "none"}, "notes_on_the_results": {"notes": ["By Löwdin's projections, Ga1's p orbital along the axis of Vzz holds 0.75 electrons, and the two across it 0.75 each on average; Ga2's p orbital along the axis of Vzz holds 0.76 electrons, and the two across it 0.78 each on average; Ga3's p orbital along the axis of Vzz holds 0.64 electrons, and the two across it 0.73 each on average. These counts move charge from anions to cations, so they compare only between sites with like neighbours, and to about 0.03 electron. In our tests an imbalance of under 0.2 electron followed the gradient poorly.", "At Sr and In, a coarser mesh of k-points may change the gradient by up to a quarter, or by 0.04 × 10²¹ V/m² where it is small."]}, "run_times": {"this_property": ["r²SCAN single point with electric field gradients, 2 runs (10 atoms): 12 s (800 k-points) and 39 s (1,728 k-points) on 16 vCPUs.", "r²SCAN single point (10 atoms, 480 k-points): 20 s on 16 vCPUs (Intel Xeon).", "Together these used 19 vCPU-minutes."]}}